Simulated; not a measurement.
{"formula": "AsP", "space_group": "C2/m", "property": "one free layer's structure and bands, and the energy to peel it off the crystal", "method": {"name": "r²SCAN+rVV10, with HSE06 for the gap that is marked so", "program": "dft", "known_error": "In our tests its exfoliation energies lay within the wide scatter of measurements for three crystals and 35% under the one measurement for a fourth, the gaps of 11 monolayers were on average a fifth narrower than tunnelling spectra give on a substrate (which itself narrows them), and the ionisation energies of three dichalcogenides were within 0.15 eV of the usual values on a substrate, so that with the narrow gaps their affinities came out 0.4 to 0.6 eV too large, while wide-gap BN's ionisation energy was 1.5 eV too small. Those tests were all without HSE06."}, "notes": ["X lies along the layer's a, and Y along its b.", "The layer's values leave out spin–orbit coupling.", "The layer was relaxed with about 14 Å of vacuum between its images, keeping its symmetry, and wasn't tested for distortions or unstable vibrations. Its cell is converged to about 0.3% by its stress, with any steps made between relaxations in fixed cells.", "The space group and the ground state are the bulk crystal's, as are the sizes of the errors in the later notes, though their warnings about the method hold for the layer too."], "caution": "Some of these results are doubtful; see the notes after them.", "structure": {"free_layer": {"layer_group_in_its_standard_setting": "p2_1/m11", "cell": {"a": 3.404, "b": 5.919, "gamma": 90.0}, "columns": ["element", "x", "y", "height_Å"], "atoms": [["As", 0.25, 0.9141, -0.718], ["As", 0.75, 0.0859, 0.718], ["P", 0.75, 0.4193, -0.585], ["P", 0.25, 0.5807, 0.585]], "relaxed_in": "r²SCAN+rVV10"}, "bulk_crystal": {"cell": {"a": 10.958, "b": 3.417, "c": 5.94, "beta": 122.3}, "sites": [["As", "4i", 0.1722, 0, 0.338], ["P", "4i", 0.3127, 0, 0.143]], "relaxed_in": "r²SCAN+rVV10", "starting_structure": "a calculated one from the Alexandria database"}}, "values": {"exfoliation_energy_meV_per_Å2": 15.6, "exfoliation_energy_meV_per_atom": 79, "layer_band_gap_eV": 1.77, "layer_gap_is_direct": false, "layer_least_direct_gap_eV": 1.95, "layer_valence_top_at": "Γ", "layer_conduction_bottom_at": "a point 0.8 of the way from Γ to Y", "layer_band_gap_hse06_eV": 2.16, "layer_ionisation_energy_eV": 5.82, "layer_electron_affinity_eV": 4.05, "layer_magnetic_order": "none", "layer_thickness_between_outermost_nuclei_Å": 1.44, "layer_strain_when_freed_percent": -0.4, "layer_spacing_in_the_crystal_Å": 4.63, "shortest_contact_between_layers_Å": 3.76}, "ground_state": {"method": "r²SCAN+rVV10", "program": "dft", "energy_above_hull_meV_per_atom": 56, "magnetic_order": "none"}, "notes_on_the_results": {"notes": ["Where the edges lie is less sure than the gap, since other valleys may come close.", "In HSE06, by the DFT code, at the same positions and without spin–orbit coupling, the layer's gap is 2.16 eV, indirect by 0.18 eV. The crystal's gap in HSE06 is 0.26 eV.", "The shortest contact between the crystal's layers is As–As, which may be partly a chemical bond, unlike those in the van der Waals crystals of our tests.", "The remaining notes are on the crystal's structure and ground state.", "Another structure of this formula, one from the Materials Project in space group C2/m too but with its atoms arranged differently, lies 31 meV per atom below the crystal.", "The ground state's bands, in r²SCAN+rVV10, touch or overlap only slightly, and that functional can close a real gap."]}, "run_times": {"this_property": ["r²SCAN+rVV10 single point, 11 runs (4 atoms, 2,240 k-points): 17 to 21 s each on 16 vCPUs (AMD EPYC), summing to 3.4 min.", "r²SCAN+rVV10 single point, 2 runs (4 atoms, cell with vacuum): 7 s (28 k-points) and 13 s (160 k-points) on 4 vCPUs (AMD EPYC).", "r²SCAN+rVV10 relaxation in a fixed cell, 4 runs (4 atoms, 160 k-points, cell with vacuum): from 9 s (5 steps) to 10 s (4 steps) on 16 vCPUs (AMD EPYC), summing to 37 s.", "r²SCAN+rVV10 single point with band energies, 6 runs (4 atoms, 28 k-points, cell with vacuum): from 7 s (bands at 10 k-points) to 14 s (bands at 66 k-points) on 4 vCPUs (AMD EPYC), summing to 59 s.", "HSE06 single point with band energies, 5 runs (4 atoms): from 14 s (30 k-points, bands at 8 k-points) to 16 s (189 k-points, bands at 11 k-points) on 16 vCPUs (AMD EPYC), summing to 75 s.", "Together these used 89 vCPU-minutes."]}}